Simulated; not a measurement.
{"formula": "CuSeF", "space_group": "C2/m", "property": "dielectric response", "method": {"name": "PBEsol+U (U = 7 eV on Cu) perturbation theory, at 0 K", "program": "dft", "known_error": "In our tests of PBEsol on magnetic insulators, nearly all with a U, the electronic permittivity was typically 17% above the measured one (17 crystals, whose mean errors ran from 5 to 40%), and the static one typically 15% off, mostly too high, and at worst by about 43% (19, many measured at room temperature)."}, "notes": ["HSE06, or a U, can also open a gap in a crystal that is really a metal, and an insulator's response then doesn't apply to it.", "The remaining notes are on the crystal's structure and ground state.", "Without a U, r²SCAN+rVV10 can turn an insulating oxide or halide with moments into a metal."], "caution": "The crystal's structure or ground state is in some doubt; see the notes after the results.", "values": {"static_permittivity": null, "electronic_permittivity": null, "ionic_permittivity": null, "refractive_index": null, "principal_refractive_indices": null, "birefringence": null, "reflectance_below_the_gap": null, "electronic_polarisability_Å3_per_formula_unit": null, "static_permittivity_tensor": null, "electronic_permittivity_tensor": null, "born_charges_e": null, "infrared_active_frequencies_cm-1": null, "permittivity_that_each_adds": null, "other_optical_frequencies_cm-1": null, "highest_polar_longitudinal_frequency_cm-1": null}, "structure": {"cell": {"a": 10.19, "b": 3.186, "c": 6.666, "beta": 118.82}, "sites": [["Cu", "4i", 0.0908, 0, 0.3851], ["Se", "4i", 0.436, 0, 0.1057], ["F", "4i", 0.3118, 0, 0.4012]], "relaxed_in": "r²SCAN+rVV10", "starting_structure": "a calculated one from the Alexandria database"}, "ground_state": {"method": "r²SCAN+rVV10", "program": "dft", "energy_above_hull_meV_per_atom": 84, "magnetic_order": "antiferromagnetic"}, "notes_on_the_results": {"notes": ["No permittivity is given. In r²SCAN+rVV10 the gap is under 0.3 eV, so the crystal was relaxed again in PBEsol+U, with a U of 7 eV on Cu. These results are for that crystal, and the structure that is given is the one from which it began. The new cell is 1.3% smaller. In PBEsol+U the crystal has no gap, so it screens a steady field completely.", "The crystal has no gap in r²SCAN+rVV10, and a separate run found one of 0.26 eV in HSE06.", "The remaining notes are on the crystal's structure and ground state.", "DFT often gives a metal weak moments that the real one lacks, so this one's may not be real."]}, "run_times": {"this_property": ["PBEsol+U single point, 2 runs: 19 s (12 atoms, 48 k-points, spin-polarised) and 26 s (6 atoms, 960 k-points) on 4 vCPUs (Intel Xeon).", "PBEsol+U single point (12 atoms, 480 k-points): 6 s on 16 vCPUs (AMD EPYC).", "PBEsol+U relaxation, 3 runs (12 atoms): from 14 s (192 k-points, 2 steps) to 45 s (480 k-points, 6 steps) on 16 vCPUs (Intel Xeon), summing to 76 s.", "PBEsol+U single point with band energies (6 atoms, 960 k-points, bands at 586 k-points): 6 s on 16 vCPUs (AMD EPYC).", "Together these used 26 vCPU-minutes."]}}